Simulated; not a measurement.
{"formula": "Pd12P5", "space_group": "I4/m", "property": "optical response and colour of a metal", "method": {"name": "r²SCAN", "program": "dft", "known_error": "In our tests on 21 metals, its reflectance near 633 nm missed the measured one by 4 percentage points in the median, but by 19 to 28 in copper, TiN and AuAl₂, and in an earlier test by 38 in VN."}, "notes": ["The spectrum is that of independent particles, without local fields or spin–orbit coupling. The free electrons' damping isn't calculated, but taken as 0.1 eV. The transitions between bands are smeared by 0.1 eV, and their lifetimes, which would smooth peaks and dips, are left out.", "A reflectance is a flat surface's at normal incidence, and the colour is that of its mirror reflection in daylight. They and ε are means over polarisations. The film is free-standing and has that mean ε, and the sunlight is AM1.5G. The sphere is far smaller than the wavelength, and a value for a range is a mean over photon energy.", "The lowest plasmon is taken as the first energy at which ε₁ rises through zero with an ε₂ under 2, or under 5 if that zero is sharp. The strongest peak of energy loss can lie far higher. Over 8 eV ε₁ often grazes zero, so the plasmon can be many eV wide, and another zero could have counted. Its energy hasn't been tested against measurement."], "structure": {"cell": {"a": 9.403, "c": 5.624}, "sites": [["Pd", "8h", 0.0421, 0.3629, 0], ["Pd", "16i", 0.1269, 0.8314, 0.2526], ["P", "2a", 0, 0, 0], ["P", "8h", 0.203, 0.5566, 0]], "relaxed_in": "r²SCAN", "starting_structure": "a guess, made by putting other elements into another crystal's structure, and relaxing or resizing it with learned potentials"}, "values": {"unscreened_plasma_energy_of_free_electrons_eV": 3.29, "least_unscreened_plasma_energy_over_polarisations_eV": 3.15, "polarisation_of_plasmon_and_onset": "along c", "lowest_plasmon_eV": 16.74, "interband_onset_eV": null, "reflectance_percent": {"450 nm": 48, "550 nm": 50, "633 nm": 53, "650 nm": 53}, "permittivity_at_633_nm": {"ε1": -0.29, "ε2": 19}, "interband_ε2": {"0.5 eV": 57, "0.75 eV": 35, "1 eV": 25, "1.25 eV": 26, "1.5 eV": 24, "2 eV": 18, "3 eV": 12, "5 eV": 7.3}, "plasmonic_quality_−ε1/ε2_at_633_nm": 0.02, "colour_CIELAB": {"L*": 77, "a*": 1, "b*": 3, "C*": 3}, "sunlight_absorbed_by_an_opaque_piece_percent": 44, "daylight_through_a_10_nm_film_percent": 26, "width_of_hyperbolic_range_eV": 0.0, "absorption_of_a_small_sphere_in_water_um2_per_um3": {"400 to 700 nm": 17, "700 to 1350 nm": 5.7}, "mean_interband_ε2_from_800_to_2500_nm": 30}, "ground_state": {"method": "r²SCAN", "program": "dft", "energy_above_hull_meV_per_atom": 65, "magnetic_order": "none"}, "notes_on_the_results": {"notes": ["The free electrons' plasma energy is 3.29 eV (3.1 across c and 3.5 along c). The plasmon is given for light polarised along c, where the crystal conducts best. That polarisation's ε₁ first rises through zero at 1.87 eV, but with an ε₂ of 18 that is too damped to count as a plasmon. The lowest zero that is sharp, or has little loss, is the plasmon at 16.74 eV.", "For light polarised along c, the ε₂ of the transitions between bands is already over 1 at 0.3 eV, the lowest energy that is looked at, so no onset is given. A clear window, in which it stays under 1 just above the plasmon, is looked for only where the plasmon lies under 5 eV.", "At 633 nm, by axis, ε is −0.67 + 19i across c and 0.49 + 18i along c. Depending on the polarisation, it reflects 54% across c and 51% along c, a contrast of 3 points.", "The absorption of a small sphere of it in water has no strong, clear peak between 0.5 and 5 eV, but rises to 62 μm² per μm³ by 5 eV. The sphere's plasmon needs ε₁ near −3.5 and a small ε₂.", "From 1.88 eV to 2.65 eV, ε₁ is negative for one polarisation and positive for another, and that is the widest of several such stretches. But to count as hyperbolic it has to be larger in size than ε₂ in both, and no such range is 0.05 eV wide. Within that stretch it comes nearest at 2.32 eV, where ε is 0.66 + 16i across c and −1.3 + 16i along c."]}, "run_times": {"this_property": ["r²SCAN single point with independent-particle optics (17 atoms, 256 k-points, 128-point k-mesh for the optics, 259 bands, k·p interpolation between the k-points): 48 s on 16 vCPUs (Intel Xeon)."]}}